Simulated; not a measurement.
{"formula": "Sr2PtSbO6", "space_group": "C2/m", "property": "refractive index and optical absorption", "method": {"name": "r²SCAN by independent particles, moved to HSE06's gap, without excitons, local fields, phonons or spin–orbit coupling", "program": "dft", "known_error": "We have no test on magnets, and in our tests on 54 other crystals with direct gaps over 1.2 eV, it missed the refractive index measured below the gap by 3% on average."}, "notes": ["Spin–orbit coupling, which is left out, may change the gap and this spectrum.", "The onsets share the error of HSE06's gap. In our one test on a magnet of a 4d or 5d metal HSE06's gap was about 2 eV wider than the measured one, and in 44 magnetic insulators of 3d metals it missed by 0.7 eV on average.", "The remaining notes are on the crystal's structure and ground state.", "With spin–orbit coupling a gap in r²SCAN is usually too narrow, so it needn't be nearer the real one than the gap without.", "The magnetic orders were compared without spin–orbit coupling, which is strong on Pt, and can change which is lowest.", "r²SCAN can choose the wrong magnetic order, or give one to a crystal that really has none."], "caution": "Some of these results are doubtful; see the notes after them.", "structure": {"cell": {"a": 11.077, "b": 5.426, "c": 4.98, "beta": 109.61}, "sites": [["Sr", "4i", 0.2324, 0, 0.7151], ["Pt", "2a", 0, 0, 0], ["Sb", "2d", 0, 0.5, 0.5], ["O", "4i", 0.3261, 0, 0.2334], ["O", "8j", 0.073, 0.2468, 0.2952]], "relaxed_in": "r²SCAN", "starting_structure": "a calculated one from the Alexandria database"}, "values": {"refractive_index_at_long_wavelengths": 2.22, "electronic_permittivity": 4.97, "refractive_index_at_589_nm": 3.39, "refractive_index_at_589_nm_by_polarisation": {"at 3° from a": 2.02, "nearly perpendicular to the ab plane": 2.59, "along b": 5.57}, "birefringence_at_long_wavelengths": 0.503, "birefringence_at_589_nm": 3.551, "abbe_number": null, "onset_of_direct_absorption_at_1_per_μm_eV": 1.96, "onset_above_band_gap_eV": 0.17, "onset_of_direct_absorption_at_10_per_μm_eV": 2.09, "direct_absorption_at_589_nm_per_μm": 13, "efficiency_of_an_ideal_solar_cell_0.5_μm_thick_by_direct_absorption_percent": 20.3}, "ground_state": {"method": "r²SCAN", "program": "dft", "energy_above_hull_meV_per_atom": 64, "magnetic_order": "antiferromagnetic"}, "notes_on_the_results": {"notes": ["Every transition is moved up by 1.21 eV, which makes the least direct gap 1.93 eV, as in HSE06. The band gap in HSE06 is 1.78 eV, and without phonons nothing is absorbed between the two.", "The transition across r²SCAN's least direct gap is forbidden or nearly so: its Kane energy 2|p|²/m is under 0.01 eV. No transition at that point up to 3.0 eV higher has a mean Kane energy of 1 eV.", "The polarisations' onsets lie close together: their spread, from where one reaches 1 per μm to where all do, is 0.06 eV.", "Up to 9 eV, the mean ε₂, smoothed, has peaks of 6.0 at 2.2 eV, 2.2 at 3.0 eV, 4.2 at 6.7 eV and 4.1 at 8.4 eV.", "Light of 589 nm lies above the direct gap, so the index there is the real part of a complex one, which we haven't tested and which can change fast with the wavelength. The mean index doesn't rise from 656 nm to 486, where it is 2.64 and 1.81, so it has no Abbe number.", "The mean indices, the absorption, its onsets and the efficiency are from n and k averaged over the three principal polarisations, whose permittivities are the eigenvalues of the complex tensor. The electronic permittivity is the mean of those eigenvalues in the static limit, and so needn't be the mean index squared. At 589 nm the three polarisations have indices of 2.03, 2.58 and 5.57, and coefficients 4πk/λ of 2.3, 5.0 and 32 per μm. Where the polarisations differ much, a real film or powder can be far from their mean, depending on its grains' size and orientation.", "Sunlight (AM1.5G) offers 20.1 mA/cm² above the band gap of 1.78 eV, of which a film 500 nm thick on a mirror, with no reflection at its front, absorbs 14.9 by direct transitions. With only the radiative loss of a perfect absorber with that gap, a film's efficiency would be 20.3%. That is as uncertain as the absorption near the edge.", "The shift exceeds the gap that it corrects, so the strength of the absorption near the edge is uncertain. Where that absorption is strong, the index is uncertain too, even at long wavelengths. In a magnet one shift for all transitions is crude, and those within an ion's own shell, which colour many such crystals, are missing. If p, d or f levels of Pt and Sb form a band edge, spin–orbit coupling mixes them, which can brighten a weak or forbidden transition, though not one that parity forbids.", "HSE06 can hold up moments and open a false gap in a compound of a 4d or 5d metal that is really a metal, as many ruthenates and molybdates are.", "The remaining notes are on the crystal's structure and ground state.", "Without a U, the gap in r²SCAN of a compound with moments on an open d shell can be several times too narrow."]}, "run_times": {"this_property": ["HSE06 single point with band energies (20 atoms, 36 k-points, bands at 8 k-points, spin-polarised): 82 s on 16 vCPUs (AMD EPYC).", "r²SCAN single point with independent-particle optics, 2 runs (20 atoms, 140 k-points, spin-polarised): 61 s (1 k-point for the optics, 56 empty bands) and 22 min (91 empty bands) on 16 vCPUs (AMD EPYC).", "Together these used 6.6 vCPU-hours."]}}